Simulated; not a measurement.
{"formula": "La4CO3", "space_group": "P2/c", "property": "band gap", "method": {"name": "HSE06, without phonons or spin–orbit coupling", "program": "dft", "known_error": "In our tests HSE06 closed several narrow gaps, of up to 0.3 eV, and an optical one of 0.75 eV. A zero can also be false where the real crystal has a lower symmetry."}, "notes": ["The calculation keeps the crystal's symmetry, so it could miss a gap that needs orbitals or charges to order, or atoms to pair."], "values": {"band_gap_eV": 0.0}, "structure": {"cell": {"a": 6.415, "b": 7.425, "c": 6.444, "beta": 109.51}, "sites": [["La", "4g", 0.2495, 0.1237, 0.0005], ["La", "4g", 0.2488, 0.3737, 0.4979], ["C", "2e", 0, 0.1344, 0.25], ["O", "2e", 0, 0.6218, 0.25], ["O", "2f", 0.5, 0.3775, 0.25], ["O", "2f", 0.5, 0.8699, 0.25]], "relaxed_in": "r²SCAN", "starting_structure": "a guess, made by putting other elements into another crystal's structure, and relaxing or resizing it with learned potentials"}, "ground_state": {"method": "r²SCAN", "program": "dft", "energy_above_hull_meV_per_atom": 3, "band_gap_eV": 0.0, "magnetic_order": "none"}, "run_times": {"this_property": ["HSE06 single point with band energies (16 atoms, 60 k-points, bands at 10 k-points): 39 s on 16 vCPUs (AMD EPYC)."]}}